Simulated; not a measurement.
{"formula": "Mn3As", "space_group": "Cmcm", "property": "pair of antisites", "of": {"defect": "As and Mn on each other's sites", "charge": 0}, "method": {"name": "r²SCAN supercell, relaxed in a fixed cell", "program": "dft", "known_error": "It wasn't checked against measurement; in our tests larger cells changed it by up to 0.52 eV, and may change it by more where the two atoms aren't neighbours or leave their sites."}, "notes": ["Two nearby atoms of unlike elements, from among As and Mn, were exchanged in an antiferromagnetic supercell of 72 atoms that repeats every 10.1 Å, and all atoms were relaxed in the fixed cell.", "An element's sites are numbered in the order in which the structure lists them.", "The remaining notes are on the crystal's structure and ground state.", "r²SCAN can give a metal moments that are too large, or that the real one lacks, and can choose the wrong order.", "r²SCAN's large moments on Mn made several metals' volumes over 5% too large in our tests."], "values": {"energy_to_exchange_two_nearby_atoms_eV": 2.47}, "structure": {"cell": {"a": 3.846, "b": 16.517, "c": 3.85}, "sites": [["Mn", "4c", 0, 0.0562, 0.25], ["Mn", "4c", 0, 0.4448, 0.25], ["Mn", "4c", 0, 0.8148, 0.25], ["As", "4c", 0, 0.6613, 0.25]], "relaxed_in": "r²SCAN", "starting_structure": "a calculated one from the Materials Project"}, "ground_state": {"method": "r²SCAN", "program": "dft", "energy_above_hull_meV_per_atom": 0, "magnetic_order": "antiferromagnetic"}, "notes_on_the_results": {"notes": ["The cheapest pair is As–Mn1 (2.59 Å), whose exchange takes 2.47 eV.", "The mean distance to the atoms that were nearest to each site goes from 2.66 to 2.66 Å with Mn on As's site (8 Mn and 1 As, which end at 2.49 to 2.78 Å) and from 2.71 to 2.74 Å with As on Mn1's site (11 Mn and 1 As, which end at 2.47 to 3.21 Å). Those atoms are each site's nearest before the swap, and needn't be so afterwards.", "The exchanged atoms' moments: Mn +3.6 μB, against +3.4 on its own site. Each is counted in a sphere whose size follows the atom's shortest bond, so part of a change can come from that. It has a net moment of 4.41 μB.", "A learned potential (PET-OMat) gave DFT its first guesses, and found no other low minimum by pushing the atoms around this pair, leaving aside any in which it goes back. Also relaxed: As–Mn2 (2.60 Å), 0.12 eV higher; As–Mn3 (2.75 Å), 1.22 eV higher. Part of that comparison is only on the relaxation's coarser k-points. A further pair was relaxed only with that potential, which can't rule out As–Mn3 (2.54 Å)."]}, "run_times": {"this_property": ["The learned potential PET-OMat, relaxations of a supercell with an antisite pair (72 atoms, 4 defect positions): 58 s on 16 vCPUs (Intel Xeon).", "r²SCAN relaxation in a fixed cell, 3 runs (72 atoms, 16 k-points, spin-polarised): from 5.7 min (6 steps) to 10 min (8 steps) on 16 vCPUs (AMD EPYC), summing to 22 min.", "r²SCAN single point, 2 runs (72 atoms, 16 k-points, spin-polarised): 6.8 to 7.1 min each on 4 vCPUs (Intel Xeon).", "r²SCAN single point (72 atoms, 128 k-points, spin-polarised): 7.3 min on 16 vCPUs (AMD EPYC).", "r²SCAN single point (72 atoms, 128 k-points, spin-polarised): 20 s on one H100 GPU.", "r²SCAN single point, 2 runs (spin-polarised): 78 s (8 atoms, 1,152 k-points) and 2.7 min (72 atoms, 16 k-points) on 16 vCPUs (AMD EPYC).", "r²SCAN single point (8 atoms, 144 k-points, spin-polarised): 24 s on 4 vCPUs (AMD EPYC 9R45).", "r²SCAN relaxation in a fixed cell (72 atoms, 16 k-points, spin-polarised, 5 steps): 9 s on one H100 GPU.", "Together these used 10 vCPU-hours and 29 s of an H100.", "Its runs, timed or not, include those on the perfect crystal."]}}